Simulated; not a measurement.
{"molecule": "InPhCl2", "what": "The cross section and rate for the ionisation of dichloro(phenyl)indium by electrons, with its polarisability, in the gas", "formula": "C6H5Cl2In", "ligands": {"Ph": "phenyl"}, "about": "Each species is calculated as one molecule in vacuum, in its lowest form found. Molecules are chosen to fill series, and some have never been made.", "series": ["The ions of MPhCl2, in the gas", "The ions of InCl2X, in the gas", "The ions of InPhX2, in the gas"], "method": {"structure": "The lowest form found of the neutral, a singlet, from starts that the learned potential OrbMol-v2 proposed. It was relaxed in ωB97X-D3(BJ), in PySCF.", "cross_section": "The binary-encounter-Bethe (BEB) model of Kim and Rudd (Phys. Rev. A 50, 3954), a formula with no fitted constant, on the binding and kinetic energies of Hartree–Fock orbitals from PySCF 2.15.1. Those are in def2-TZVP. The level with the largest share (99%) of the orbital that ωB97X-D3(BJ)'s ion lacks is moved to ωB97M-V's vertical ionisation energy, as is any that lies above that, and the others keep Hartree–Fock's energies, which are often too deep. The rates depend strongly on those levels, so they're rougher than the peak. It's the total over all the ions that a collision gives, but leaves out excitation followed by autoionisation. Orbitals of like energies are listed together. Atoms beyond Ne have that basis uncontracted, and SBKJC core potentials, after Huo and Kim (Chem. Phys. Lett. 319, 576). Ionisation from those cores is left out.", "on_G₀W₀'s_levels": "The same sum, on ωB97X-D3(BJ)'s orbitals in that basis, with their binding energies from PySCF's G₀W₀ (density-fitted, by analytic continuation), and with no level moved. Each estimates a band of the photoelectron spectrum, without spin–orbit coupling, though beyond about 20 eV a real band often breaks up into satellites. Levels that DFT puts deeper than 40 eV only keep DFT's energies, and are marked so. A level's make-up is Löwdin's, in the free atoms' orbitals.", "dipole_and_polarisability": "ωB97M-V without its VV10 term, in PySCF, with all electrons in x2c-TZVPPall and diffuse functions. The polarisability is the electronic part alone, from the dipole in small static fields."}, "checks_against_measurements": ["On 13 measured peak cross sections of main-group molecules (etchants, CO2 and halides of Si, Ga, Ge and Sn), BEB on Hartree–Fock's levels is off by a mean of 1.54 Å² (20.6%), and it misses the limits that were set beforehand (20% in values, 50% in their differences, and 85% of those with the right sign). Its mean signed error is -9.8%, and its largest is 3.71 Å². Its differences between related molecules are 38% off, and 10 of the 11 that are clearly not zero have the right sign. On those 13, BEB on G₀W₀'s levels is off by 22.7%, and misses the limits too. On 7 more (alcohols, oxides of nitrogen and C2H2), which are too few to judge, the two are off by 12.5% and 20.6%, or 16.1% and 19.5% with a rough value for SiMe4.", "The rates, and the cross sections away from the peak, aren't checked.", "On 240 measured photoelectron bands up to 20 eV, of 50 small closed-shell molecules with no metal (matched in order), G₀W₀ is off by a mean of 0.24 eV (1.6%) and at most 1.0 eV, which passes the limit of 3% that was set beforehand. On 58 measured first bands of closed shells, many with heavy atoms, G₀W₀ is off by a mean of 0.15 eV (1.3%) and at most 0.5 eV, which passes the limit of 3% that was set beforehand. Radicals' aren't checked.", "On 16 measured polarisabilities (of hydrides, halides, three metallocenes and OsO4), ωB97M-V is off by a mean of 0.31 Å³ (3.6%), which passes the limit of 6% that was set beforehand, as do its trends. It had no case like this one, so this counts as unchecked."], "vertical_ionisation_energy_eV": {"ωB97M-V": 9.64, "PBE0-D3(BJ)": 9.6, "r²SCAN-D4": 9.44, "B2GP-PLYP-D3(BJ)": 9.72, "CCSD(T)": 9.79}, "Hartree–Fock_orbitals_[binding_eV,kinetic_eV,electrons]": [[9.7, 27.8, 2, "moved to the ionisation energy"], [9.8, 27.7, 2], [11.4, 35.7, 2], [12.2, 24.2, 4], [12.6, 22.0, 2], [12.8, 25.1, 2], [13.1, 25.4, 2], [13.9, 37.4, 2], [14.2, 23.6, 2], [14.8, 28.7, 2], [16.0, 29.3, 2], [16.5, 32.2, 2], [17.4, 39.7, 2], [17.5, 34.1, 2], [19.5, 26.0, 2], [22.7, 39.7, 4], [27.7, 51.9, 2], [28.0, 59.7, 4], [28.1, 42.1, 2], [29.3, 122.7, 4], [29.5, 109.1, 2], [30.2, 76.5, 4], [31.8, 40.1, 2], [98.7, 89.6, 6], [145.9, 59.7, 2], [306.3, 435.9, 12]], "BEB_cross_section_Å²": {"10 eV": 0.0866, "12 eV": 0.772, "15 eV": 3.13, "20 eV": 7.83, "30 eV": 14.4, "50 eV": 20.2, "70 eV": 21.4, "100 eV": 20.9, "200 eV": 16.7, "500 eV": 9.93, "1000 eV": 6.06}, "its_peak": {"eV": 74, "Å²": 21.5}, "BEB_rate_coefficient_for_Maxwellian_electrons_m³_per_s": {"kT = 2 eV": {"value": 5e-16, "with_the_methods'_highest_and_lowest_ionisation_energies": [4.9e-16, 5.3e-16]}, "kT = 3 eV": {"value": 4.2e-15, "with_the_methods'_highest_and_lowest_ionisation_energies": [4.1e-15, 4.3e-15]}, "kT = 5 eV": {"value": 2.8e-14, "with_the_methods'_highest_and_lowest_ionisation_energies": [2.8e-14, 2.8e-14]}, "kT = 10 eV": {"value": 1.5e-13, "with_the_methods'_highest_and_lowest_ionisation_energies": [1.5e-13, 1.5e-13]}}, "on_G₀W₀'s_levels": {"G₀W₀_levels_[binding_eV,kinetic_eV,electrons,make-up]": [[9.8, 30.0, 4, "97% C 2p"], [10.6, 36.2, 2, "44% Cl 3p, 41% C 2p"], [11.4, 24.6, 4, "99% Cl 3p"], [11.8, 22.1, 2, "89% Cl 3p"], [11.9, 26.3, 2, "69% Cl 3p"], [12.3, 26.4, 2, "89% Cl 3p"], [12.7, 37.9, 2, "68% C 2p, 29% H 1s"], [13.1, 25.2, 2, "94% C 2p"], [13.7, 31.8, 2, "44% C 2p, 29% Cl 3p"], [14.8, 27.6, 2, "38% C 2p, 28% Cl 3p"], [15.0, 33.0, 2, "72% C 2p, 25% H 1s"], [15.4, 40.0, 2, "95% C 2p"], [15.9, 35.0, 2, "38% C 2p, 36% H 1s"], [17.7, 26.3, 2, "61% C 2p, 24% H 1s"], [19.9, 40.6, 4, "52% C 2p, 30% C 2s"], [23.6, 70.5, 2, "46% In 4d, 41% Cl 3s"], [23.7, 57.8, 2, "46% C 2s, 23% C 2p"], [24.0, 43.5, 2, "55% C 2s, 25% C 2p"], [24.2, 75.2, 2, "52% In 4d, 37% Cl 3s"], [25.4, 102.4, 2, "79% In 4d"], [25.5, 121.1, 4, "100% In 4d"], [25.8, 59.5, 2, "46% Cl 3s, 45% In 4d"], [25.8, 62.8, 2, "50% In 4d, 44% Cl 3s"], [26.8, 40.5, 2, "71% C 2s"], [86.3, 89.8, 6, "100% In 4p", "DFT's"], [129.4, 60.5, 2, "99% In 4s", "DFT's"], [280.3, 435.4, 12, "99% C 1s", "DFT's"]], "BEB_cross_section_Å²": {"10 eV": 0.0673, "12 eV": 0.983, "15 eV": 4.05, "20 eV": 9.51, "30 eV": 17.0, "50 eV": 23.2, "70 eV": 24.4, "100 eV": 23.6, "200 eV": 18.7, "500 eV": 11.0, "1000 eV": 6.72}, "its_peak": {"eV": 72, "Å²": 24.4}, "BEB_rate_coefficient_for_Maxwellian_electrons_m³_per_s": {"kT = 2 eV": 6.3e-16, "kT = 3 eV": 5.2e-15, "kT = 5 eV": 3.4e-14, "kT = 10 eV": 1.7e-13}, "agreement": "Its first level, at 9.73 eV, is 1% above ωB97M-V's vertical ionisation energy. Its peak is 13% above that on Hartree–Fock's levels, and its rate at kT = 3 eV is 24% above theirs."}, "in_ωB97M-V": {"dipole_moment_D": 4.15, "mean_polarisability_Å³": 20.0}, "atoms_in_ωB97X-D3(BJ)_Å": "In 0.000 0.000 0.000; C -2.143 -1.060 1.899; C -2.805 -2.008 2.684; C -2.324 -3.318 2.750; C -1.183 -3.684 2.031; C -0.520 -2.739 1.246; C -0.996 -1.420 1.175; H -2.528 -0.036 1.854; H -3.698 -1.722 3.247; H -2.842 -4.059 3.365; H -0.808 -4.710 2.083; H 0.374 -3.034 0.687; Cl -0.717 2.184 -0.223; Cl 1.923 -0.468 -1.192", "run_times": ["ωB97X-D3(BJ) relaxations of a neutral species, with its vibrations, and its single points in four functionals and with spin–orbit coupling, and its ions at that structure, its Hartree–Fock orbitals and its dipole in small fields, in PySCF (14 atoms): 1,133 s on 8 vCPUs (AMD EPYC).", "ωB97X-D3(BJ) single points of a neutral and its cation, with the neutral's Hartree–Fock orbitals and G0W0 levels, in PySCF (14 atoms): 133 s on 8 vCPUs (AMD EPYC)."]}